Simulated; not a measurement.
{"formula": "Y2O3", "space_group": "Ia-3", "property": "point defect", "of": {"defect": "interstitial Au"}, "method": {"name": "HSE06 supercell at one k-point, with the atoms relaxed from where r²SCAN left them after a search in PBEsol, and corrected for its size, with r²SCAN's changes of energy in a larger supercell of 160 atoms", "program": "VASP 6.6.1, with our DFT code for the band gap and the permittivities, and pydefect 0.10.1 for the correction", "known_error": "Twelve levels of V to Ni in five semiconductors, none an oxide or halide, lay 0.2 eV too near the valence band on average and up to 0.75; those tests had no larger supercell, no relaxation in the hybrid and no 4d or 5d guest. This method failed a later check on impurities of many sorts, though it would have passed without the cases in Ge. It missed 11 of 52 measured levels, and we allowed at most a fifth. With each missed one put at a band edge, it was off by 17% of the gap on average, and a guess of mid-gap by 24%. That leaves out 54 more, which it hadn't settled or hadn't been run for. Of the 33 in hosts other than Ge it missed 2, and was off by 9%, against that guess's 24%."}, "notes": ["The study in r²SCAN has these doubts. A charge more negative than −1 would be unusual for this defect, and isn't counted. Its last electrons may be trapped on the host's atoms beside it. Whether a charge more negative than −1 is stable isn't known, since that turns on an energy that this method can't give. The hybrid started only from its structures, so a level beside a charge of −2 isn't settled here either.", "Each charge's spin was chosen at a k-point that splits degenerate levels, and in PBEsol unless another came close there, so a higher one may be the true one. Only its likeliest places were calculated, so a lower one may have been missed. Only the nearest neighbours are listed, so longer bonds may be left out.", "Spin–orbit coupling is left out, though it is strong in the 5d shell of Au, so any level or spin that involves that shell is less sure.", "The remaining notes are on the crystal's structure and ground state.", "The gap in r²SCAN is typically 20 to 30% too narrow, by our tests."], "caution": "Some of these results are doubtful; see the notes after them.", "values": {"host_band_gap_eV": 5.65, "stable_charges": [4, 3, 2, 1, -1], "further_charges_may_be_stable": true, "transition_levels": [{"charges": "+4/+3", "above_valence_band_eV": 0.08, "below_conduction_band_eV": 5.57}, {"charges": "+3/+2", "above_valence_band_eV": 1.21, "below_conduction_band_eV": 4.44}, {"charges": "+2/+1", "above_valence_band_eV": 1.24, "below_conduction_band_eV": 4.41}, {"charges": "+1/-1", "above_valence_band_eV": 3.73, "below_conduction_band_eV": 1.92}]}, "structure": {"cell": {"a": 10.61}, "sites": [["Y", "8a", 0, 0, 0], ["Y", "24d", 0.2826, 0, 0.25], ["O", "48e", 0.0983, 0.1408, 0.6299]], "relaxed_in": "r²SCAN", "starting_structure": "a measured one from the Crystallography Open Database"}, "ground_state": {"method": "r²SCAN", "program": "our DFT code", "energy_above_hull_meV_per_atom": 0, "magnetic_order": "none"}, "notes_on_the_results": {"notes": ["Charges from +4 to −3 were calculated, in a supercell of 80 atoms whose images lie 10.6 Å apart. There, at one mean-value k-point, away from Γ, VASP relaxed 21 defect structures with PBEsol, and then, with r²SCAN, the best at each charge that the defect held. A relaxation stops, often at its first step in the second functional, once it is predicted to gain under 4 meV more in the first or 8 meV in the second, and that gain is counted. One that runs out of steps may have up to 50 meV left. The size correction (after Kumagai and Oba) uses a static permittivity of 12.8.", "VASP then relaxed the perfect cell and eight of the defect's structures in HSE06, on the same lattice. The perfect cell's atoms moved by up to 0.01 Å, which gained 0.01 eV, and the defect's structures were given the same moves beforehand. The valence-band top is the perfect cell's highest level, moved by r²SCAN's step from its k-point to the true top, and the gap of 5.7 eV is HSE06's by our DFT code.", "With r²SCAN, VASP also relaxed the states that are stable or nearly so in a larger supercell, of 160 atoms whose images lie 15.0 Å apart, and corrected them likewise. That changed their energies by +0.17 eV at +4, +0.07 eV at +3, +0.01 eV at +2, −0.02 eV at +1, −0.04 eV at 0, −0.09 eV at −1, −0.14 eV at −2 and −0.17 eV at −3. HSE06 wasn't run in that cell, and its energies at those charges are given the same changes. A still larger cell might move a level by up to as much again, either way.", "As the Fermi level rises through the gap, the defect's charge seems to go from +4 to +3, then +2, then +1, then −1, then −2. (+4/+3) lies 0.08 eV above the valence-band top and 5.57 eV below the conduction-band bottom. (+3/+2) lies 1.21 eV above the valence-band top and 4.44 eV below the conduction-band bottom. (+2/+1) lies 1.24 eV above the valence-band top and 4.41 eV below the conduction-band bottom. (+1/−1) lies 3.73 eV above the valence-band top and 1.92 eV below the conduction-band bottom. It takes more than one electron at once (negative U), and there the charge 0 lies 0.30 eV higher. (−1/−2) isn't settled, and came out 4.88 eV above the valence-band top and 0.77 eV below the conduction-band bottom.", "Counting from the valence-band top, the study from r²SCAN's energies, in the same gap, has (+4/+3) at 0.30 eV; (+3/+2) at 1.20 eV; (+2/+1) at 1.35 eV; (+1/−1) at 3.62 eV; (−1/−2) at 4.88 eV. Not all of that study's levels are settled.", "At a charge of +3, it has 4 O at 2.03 Å. At a charge of +2, with one unpaired electron and 38% of the atoms' spin on one Au, it has 6 O at 2.21 to 2.50 Å. At a charge of +4, with one unpaired electron and 80% of the atoms' spin on two O and one Au, it has 6 O at 2.03 to 2.33 Å. At a charge of +1, it has 2 O at 1.94 Å. At a charge of −1, it has 6 O at 2.61 to 2.96 Å and 3 Y at 2.63 Å.", "At a charge of −3 it can rearrange, but the best such structure that was found misses being stable by 0.07 eV where it comes nearest: it has 2 O at 2.47 to 2.54 Å and 3 Y at 2.53 to 2.74 Å, and one O atom has moved 2.4 Å away from it.", "The defect's own relaxation in HSE06 gained 0.04 eV at +4, 0.03 eV at +3, 0.01 eV at +2, 0.01 eV at +1, 0.01 eV at 0, 0.01 eV at −1, 0.03 eV at −2 and 0.03 eV at −3.", "The following capture's numbers are only for information, and aren't settled, since one of its two states isn't counted as stable. At a charge of −1 the defect can capture a hole from the valence-band top, which frees 3.43 eV. The atoms then move, by 4.2 amu^½ Å in mass-weighted distance, and give 1.12 eV to phonons, so the emission peaks at 2.31 eV. Of that relaxation, 0.33 eV is the correction for the cell's size, mostly for the ions' polarisation beyond it. The motion and its forces are only those within the cell. By the forces that set off that motion, the phonons' mean energy is 50 meV, and so the Huang–Rhys factor is 22. That makes the band 0.56 eV wide at half its height in the cold, and 0.65 eV at 300 K. The two states' parabolas cross 1.2 eV up, which is the classical barrier to capture without light. Any error in HSE06's gap passes into these energies. This capture is at the level (0/−1), 3.43 eV above the valence-band top and 2.23 eV below the conduction-band bottom. That isn't among the levels above, since the state at a charge of 0 misses being stable by 0.30 eV where it comes nearest. In that state, with one unpaired electron and 32% of the atoms' spin on one Au, it has 6 O at 2.37 to 2.83 Å and 3 Y at 2.64 Å.", "Where Au has a partly filled d or f shell, its levels are less sure, since its starting structures and spins come from semilocal functionals, and a hybrid too can misplace such a shell. That near the valence-band top, and at so high a charge, (+4/+3) may not lie in the gap at all, given the error of the correction for the cell's size.", "The charge +2 is stable by only 0.02 eV, which is within this method's error, so it may not be stable at all. In the study in r²SCAN, the last hole at a charge of +4 is bound hardly more deeply, if at all, than one that traps itself in the perfect crystal, which gains 0.51 eV with its self-interaction avoided. So it may belong or pass to the host, and that charge may not be stable. HSE06 often makes so wide a gap too narrow, by a few tenths of an eV or, in the widest, by over 2 eV, so levels may lie further from one edge or both than is given, and one just inside the true gap may be missed.", "The functionals r²SCAN and HSE06 agree that this defect can turn positive (a donor level) or negative (an acceptor level), and that it is stable at a charge of +4, +3, +2, +1 and −1. A level counts here however deep it is, and needn't dope the crystal. Further charges may be stable in each. Of the levels that can be compared, (+4/+3) differs most: r²SCAN and HSE06 put it 5% and 1% of the way up their gaps, and differ by 4% of the gap. These results aren't independent: the hybrid starts from r²SCAN's structures and spins and tries no other charge, and r²SCAN takes HSE06's band edges. The defect wasn't calculated in DD-RSH-CAM.", "Across a series of dopants between the atoms in this crystal, r²SCAN and HSE06 agree on the trend of the levels that both give as values. Among 8 dopants, 32 pairs of those levels have the same charges and lie at least 5% of the gap apart in some functional, and both put 32 of these pairs in the same order. That leaves out any level that one of them doesn't settle, on which they may agree less. On whether a dopant can turn positive, negative, both or neither anywhere in the gap, they agree for 6 of the 7 whose stable charges both give. DD-RSH-CAM has too few of those levels to be compared.", "The remaining notes are on the crystal's structure and ground state.", "Only estimates put some other structures of this formula higher, so one may still be lower. They rest partly on a stored DFT result in ABINIT's r²SCAN, shifted by a fit to the scale of our DFT code's r²SCAN, and partly on structures that a learned potential relaxed, and DFT didn't."]}, "run_times": {"this_property": ["Our DFT code, r²SCAN single point (40 atoms, 3×3×3 k-mesh): 11 s on 4 vCPUs (Intel Xeon 6975P-C).", "Our DFT code, HSE06 single point with band energies (40 atoms, 2×2×2 k-mesh, bands at 2 k-points): 1.7 min on 16 vCPUs (AMD EPYC).", "Our DFT code, r²SCAN single point with band energies (40 atoms, 32 k-points, bands at 4 k-points): 79 s on 4 vCPUs (AMD EPYC 7R43).", "Our DFT code, r²SCAN DFPT Γ-point phonons, permittivity and Born charges with their ground state (40 atoms, 3×3×3 k-mesh, further k-points of its own for the field's response): 6 s on one H100 GPU.", "pydefect, finite-size charge corrections, 41 runs: 2 to 5 s each on 4 vCPUs, summing to 1.8 min.", "Its runs, timed or not, include those on the perfect crystal, and the semilocal search for the defect's structures."]}}